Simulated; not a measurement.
{"formula": "MgIrP", "space_group": "P2_1/c", "property": "surface energy and work function", "of": {"face": "(1 0 0)", "termination": "MgP, with Ir at 0.79 Å beneath it as cut"}, "method": {"name": "r²SCAN on a slab", "program": "dft", "known_error": "In our r²SCAN tests, work functions were 0.2 eV too low on average and up to 0.7 (37 faces of 16 crystals), and five elements' mean surface energies within 21% of measurement; compounds' are untested."}, "notes": ["The surface stress is rough: in our test on one face of a metal, it went from 0.8 to 1.9 N/m with the mesh and the thickness.", "The cut breaks 20.6 Mg–P (2.91 to 2.95 Å), 10.3 Mg–Ir (2.80 Å) and 5.1 P–P (2.32 Å) bonds per nm², for the two new faces together.", "The slab is bare and stoichiometric. A learned potential (PET-OMat) chose its cut and starting positions, from which r²SCAN relaxed it. A reconstruction may have been missed, and no other thickness was tried.", "The values leave out spin–orbit coupling."], "values": {"surface_energy_J_per_m2": 0.92, "work_function_eV": 3.84, "tensile_surface_stress_averaged_over_directions_N_per_m": 1.9, "outer_atoms_move_out_from_slab_middle_A": {"Mg": -0.12, "P": 0.07}}, "structure": {"cell": {"a": 5.334, "b": 5.172, "c": 7.51, "beta": 116.39}, "sites": [["Mg", "4e", 0.2108, 0.1106, 0.3839], ["Ir", "4e", 0.3741, 0.6184, 0.3064], ["P", "4e", 0.2055, 0.6134, 0.5372]], "relaxed_in": "r²SCAN", "starting_structure": "a calculated one from the Open Quantum Materials Database", "slab": {"atoms": 36, "thickness_A": 14.3, "surface_cell": {"a": 5.17, "b": 7.51, "gamma": 90.0}}}, "ground_state": {"method": "r²SCAN", "program": "dft", "energy_above_hull_meV_per_atom": 27, "magnetic_order": "none"}, "run_times": {"this_property": ["The learned potential PET-OMat, first guess at the structure, which DFT may not use (12 atoms): 13 s on 4 vCPUs (Intel Xeon).", "The learned potential PET-OMat, screening and relaxations of candidate slabs, 3 runs (at most 112 atoms): from 47 s (1 face) to 3.6 min (16 faces) on 16 vCPUs (AMD EPYC), summing to 5.2 min.", "r²SCAN relaxation in a fixed cell, 3 runs (cell with vacuum): from 26 s (24 atoms, 42 k-points, 6 steps) to 42 s (24 atoms, 49 k-points, 7 steps) on 16 vCPUs, summing to 95 s.", "r²SCAN single point, 6 runs: from 19 s (12 atoms, 1,232 k-points) to 42 s (36 atoms, 88 k-points, cell with vacuum) on 16 vCPUs (AMD EPYC), summing to 2.5 min.", "Together these used 2.5 vCPU-hours.", "These runs were for 3 cuts of its faces together."]}}